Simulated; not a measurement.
{"formula": "Na2CaHfSe4", "space_group": "P2/m", "property": "Bader charges", "method": {"name": "r²SCAN, with Bader's analysis of the density", "program": "our DFT code", "known_error": "In our tests on over 100 crystals, our DFT code's and VASP's mean charges of an element differed by 0.01 e in the median, and by about 0.3 e at most, in perchlorates, where our DFT code's match a calculation with all the electrons."}, "notes": ["A Bader charge is not an oxidation state: in a salt it's usually smaller, and in an alloy it also counts how the atoms share the space.", "Our own script averages the atoms' charges, and gives any maximum of the density on a bond between two like atoms of a non-metal or metalloid to those atoms.", "The values leave out spin–orbit coupling.", "The remaining notes are on the crystal's structure and ground state.", "The gap in r²SCAN is typically 20 to 30% too narrow, by our tests."], "structure": {"cell": {"a": 7.076, "b": 4.012, "c": 7.245, "beta": 108.17}, "sites": [["Na", "1a", 0, 0, 0], ["Na", "1e", 0.5, 0.5, 0], ["Ca", "1f", 0, 0.5, 0.5], ["Hf", "1g", 0.5, 0, 0.5], ["Se", "2m", 0.2673, 0, 0.7269], ["Se", "2n", 0.2782, 0.5, 0.2782]], "relaxed_in": "r²SCAN", "starting_structure": "a calculated one from the Alexandria database"}, "values": {"mean_charges_e": {"Na": 0.86, "Ca": 1.47, "Hf": 2.15, "Se": -1.34}, "mean_basin_volumes_Å3": {"Na": 9.7, "Ca": 13.3, "Hf": 13.7, "Se": 37.3}}, "ground_state": {"method": "r²SCAN", "program": "our DFT code", "energy_above_hull_meV_per_atom": 31, "magnetic_order": "none"}, "run_times": {"this_property": ["Our DFT code, r²SCAN single point with Bader charges (8 atoms, 200 k-points): 34 s on 4 vCPUs (Intel Xeon)."]}}